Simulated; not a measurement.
{"stack_from_the_bottom_up": "Ru(0001) | about 10 Å of melt-quenched W2C | Ru(0001)", "subject": "The electrical resistance and the adhesion of a thin melt-quenched film between two conductors, as at the floor of a via in a chip's wiring.", "series": ["Conductors on both sides of about 10 Å of melt-quenched W2C (what changes is the conductor)", "Liners between two crystals of Ru(0001) (what changes is the liner, which is one sheet, a film of about 1 nm, or a few such films)"], "method": {"structure": "Plane-wave PAW r²SCAN in our DFT code, at 0 K, with a smooth cutoff centred on 450 eV and no spin–orbit coupling. The slab has 180 atoms and 76 Å², with vacuum beyond it and a dipole correction. Its crystals share one plane lattice, at which each bulk was relaxed along the normal. Each lead's outer planes keep that bulk's spacing, and the upper ones move as one block. The rest was relaxed with 12 k-points in the plane and 0.2 eV of Gaussian smearing, without spin.", "search": "The film's atoms were placed at random and heated to 5250 K between frozen leads, at a chosen density, on the learned potential PET-MAD-XS. It was cooled at once or within up to 7 ps (with every mass set to 40 u), and then briefly warmed to 700 K with the leads and its thickness free. Of 45 such quenches, PET-MAD picked the lowest that kept both leads whole and were nowhere much ordered, or else the least ordered. r²SCAN relaxed 3, which can order one further, and its lowest is given. So they're small samples of a very fast quench, chosen against order, and neither the film's lowest form nor a deposited film.", "resistance": "Landauer transmission at zero bias between two semi-infinite perfect crystals, from plane-wave PAW DFT in our DFT code, in r²SCAN, PBEsol and LAK (the meta-GGA of Lebeda, Aschebrock and Kümmel), all on one structure. The junction's potential comes from a slab of 312 atoms, with about 15 Å or more of each crystal, k-points that span 38 Å or more, a Gaussian smearing of 0.1 eV and no search for lower electronic states. Each crystal's potential comes from a bulk run of its own. The plane waves fade out smoothly around 450 eV in r²SCAN, 390 eV in PBEsol and 570 eV in LAK. The conductance per area, G, is averaged over the electrons' energies at 300 K, with the atoms at rest, and is summed over 74 inequivalent k-points in r²SCAN, on a fixed mesh of 12×12. With G₁ and G₂ the perfect crystals' ballistic conductances, the specific resistance is 1/G − (1/G₁ + 1/G₂)/2, a formula that takes the arriving electrons' directions to be randomised. 1 fΩ m² is 10⁻¹⁵ Ω m².", "adhesion": "The stack is parted at the weakest rigid cut that was found, which may run through the film, along one of its faces or just inside a lead. The rigid work of separation leaves each half's atoms as they were. The potentials ranked 75 partings, and r²SCAN their best 3. The relaxed work is the same cut's, and is lowered by any energy that the quenched film frees by rearranging, so that cut or another may relax to much less. The whole film is also parted rigidly from each lead, which strips off any of its light atoms that have bonded to that lead, and can leave one with no neighbour. Each half keeps the stack's plane lattice, and for the relaxed work was shaken and relaxed by r²SCAN, with no search for reconstructions. The energies are single points with 24 k-points and 0.15 eV of smearing, extrapolated to none, each with a search for lower electronic states, which tries other magnetic orders in r²SCAN only. PBEsol and RPBE use r²SCAN's structures, scaled evenly to their own mean volume of the two leads."}, "checks_and_errors": {"resistance": "This method missed its lab check. On sharp joins of 27 pairs of elemental metals, the main method differed from the resistances measured in cold, mostly sputtered multilayers by a factor of 1.8 on average, with 16 too high, and several off by over threefold. A magnet counted by a quarter of the sum of its two spins' resistances. Without the 4 pairs that mix most in those samples the mean factor was 1.6. Where two pairs' measurements differ by over 75%, it ordered them rightly 83% of the time. Through a layer of h-BN it was many orders of magnitude under the one measurement, whose transferred sheet may not have been in clean contact. We found no usable measurement for a conducting liner, a residue or a compound's join. As a second code, SIESTA with TBtrans repeated 88 of our smaller junctions in PBEsol, on the same structures and by the same formula. Of those, 53 had a liner or residue, and 81 were drawn at random. It gave no result on 2 more. It hadn't finished 2 more. Our DFT code's whole resistance differed from SIESTA's by a median 1.9%, and by at most 17%.", "adhesion": "Works of adhesion missed our lab check, on 12 similar pairs, nearly all with Cu. Clean cells at 0 K differed from the measurements, most of which were made hot, by 99% of their size on average (10 too high).", "our_tests_of_these_stacks": "In 12 stacks without a quenched film, longer leads with refined k-points moved the resistance by under 4%, but by 9% through graphene, and in eight denser k-points moved the work by under 1%. The other samples show how much the arrangement matters. No wider repeat or slower quench was tried.", "limits": "Each sample is one small periodic patch, whose atoms are at rest. Semilocal functionals can make an oxide or a nitride conduct too well."}, "layers_in_r²SCAN": {"lower Ru": {"crystal": "hcp", "surface_cells": 12, "principal_strains_in_the_plane_percent": [0.0, 0.0], "strain_along_the_normal_percent": 0.0}, "W2C": {"atoms": {"W": 40, "C": 20}, "atoms_per_nm2": 79.0, "range_of_their_heights_A": 8.62}, "upper Ru": {"crystal": "hcp", "surface_cells": 12, "principal_strains_in_the_plane_percent": [0.0, 0.0], "strain_along_the_normal_percent": 0.0, "least_angle_between_its_closest_rows_and_those_of_the_crystal_below_deg": 0}}, "resistance": {"by_method": {"r²SCAN": {"specific_resistance_fOhm_m2": 2.26, "conductance_per_fOhm_m2": 0.3509, "perfect_crystal's_ballistic_conductance_per_fOhm_m2": 1.69, "percent_of_channels_reflected": 79.3, "change_in_the_resistance_on_every_other_k_point_percent": -0.6}, "PBEsol": {"specific_resistance_fOhm_m2": 2.17, "conductance_per_fOhm_m2": 0.362, "perfect_crystal's_ballistic_conductance_per_fOhm_m2": 1.68, "percent_of_channels_reflected": 78.5, "change_in_the_resistance_on_every_other_k_point_percent": -0.3}, "LAK": {"specific_resistance_fOhm_m2": 2.37, "conductance_per_fOhm_m2": 0.338, "perfect_crystal's_ballistic_conductance_per_fOhm_m2": 1.7, "percent_of_channels_reflected": 80.1, "change_in_the_resistance_on_every_other_k_point_percent": -0.8}}, "range_across_methods_as_percent_of_their_mean": 8.9, "what_it_adds_to_a_via_of_10_by_10_nm_in_r²SCAN_ohm": 22.6}, "adhesion": {"the weakest cut": {"rigid_work_of_separation_J_m2": {"r²SCAN": 5.38, "PBEsol": 5.81, "RPBE": 4.57}, "relaxed_work_of_separation_J_m2": {"r²SCAN": 4.78, "PBEsol": 5.2, "RPBE": 3.99}, "where": "The cut leaves the film whole, and tears 12 Ru from the upper lead (whose planes have 12).", "work_functions_of_the_relaxed_faces_in_r²SCAN_eV": {"lower half": 4.67, "upper half": 5.03}}, "lower Ru | W2C": {"rigid_work_of_parting_the_whole_film_from_that_lead_J_m2": {"r²SCAN": 5.38, "PBEsol": 5.77, "RPBE": 4.62}}, "W2C | upper Ru": {"rigid_work_of_parting_the_whole_film_from_that_lead_J_m2": {"r²SCAN": 5.69, "PBEsol": 5.95, "RPBE": 4.91}}}, "other_samples": [{"r²SCAN_energy_over_the_given_form_J_m2": 0.197, "r²SCAN_specific_resistance_fOhm_m2": 2.28, "r²SCAN_rigid_work_of_separation_J_m2": 5.28, "r²SCAN_relaxed_work_of_separation_J_m2": 4.9, "notes": ["The film is disordered, apart from any layering.", "The cut leaves the film whole, and tears 12 Ru from the lower lead (whose planes have 12).", "As the halves relaxed, none of the film's 60 atoms moved by over 0.5 Å, and the furthest went 0.1 Å."]}, {"r²SCAN_energy_over_the_given_form_J_m2": 0.33, "r²SCAN_specific_resistance_fOhm_m2": 2.12, "r²SCAN_rigid_work_of_separation_J_m2": 5.31, "r²SCAN_relaxed_work_of_separation_J_m2": 4.88, "notes": ["The film is disordered, apart from any layering.", "The cut leaves the film whole, and tears 12 Ru from the upper lead (whose planes have 12).", "As the halves relaxed, none of the film's 60 atoms moved by over 0.5 Å, and the furthest went 0.2 Å."]}], "with_copper_for_comparison": {"Cu(111) | about 10 Å of melt-quenched W2C | Cu(111)": {"specific_resistance_fOhm_m2": {"r²SCAN": 2.31, "PBEsol": 2.24, "LAK": 2.4}, "rigid_work_of_separation_J_m2": {"r²SCAN": 3.12, "PBEsol": 3.26, "RPBE": 2.25}, "notes": ["The cut leaves the film whole, and tears 14 Cu from the upper lead (whose planes have 14)."]}}, "bonds_and_charges_in_r²SCAN": {"W2C": {"its_atoms": {"W": {"atoms": 40, "mean_bader_charge_e": 0.76}, "C": {"atoms": 20, "mean_bader_charge_e": -1.42}}, "their_neighbours": {"C-C": {"shortest_A": 1.49, "within_1.82_A": {"for_each_atom": 0.1, "mean_A": 1.49}}, "C-Ru": {"shortest_A": 2.02, "within_2.65_A": {"for_each_atom": 0.7, "mean_A": 2.15}}, "C-W": {"shortest_A": 2.02, "within_2.65_A": {"for_each_atom": 5.2, "mean_A": 2.2}}, "W-C": {"shortest_A": 2.02, "within_2.65_A": {"for_each_atom": 2.6, "mean_A": 2.2}}, "W-Ru": {"shortest_A": 2.52, "within_3.48_A": {"for_each_atom": 1.4, "mean_A": 2.78}}, "W-W": {"shortest_A": 2.55, "within_3.48_A": {"for_each_atom": 9.2, "mean_A": 2.92}}}, "the_leads'_atoms_that_it_touches_beyond_that_range": {"Ru": {"atoms": 24, "mean_bader_charge_e": -0.08}}}, "the leads' deeper relaxed planes": {"lower Ru": {"Ru": {"atoms": 24, "mean_bader_charge_e": 0.0}}, "upper Ru": {"Ru": {"atoms": 24, "mean_bader_charge_e": 0.0}}}, "net_bader_charge_e_per_nm2": {"lower Ru": -0.3, "W2C": 2.5, "upper Ru": -2.2}}, "notes": ["The film is disordered, apart from any layering: in its most ordered slice of 16 heavy atoms, the strongest Bragg peak off the normal has 0.77 of a lattice's amplitude, against 0.69 for random places.", "Of its 20 C atoms, the lower lead bonds to 6 and the upper to 2. So its formula is only what was put in, and its own metal has less C to itself than in bulk W2C.", "As the halves relaxed, 3 of the film's 60 atoms moved by over 0.5 Å, and the furthest went 1.2 Å.", "r²SCAN found moments of up to 0.8 μB in the rigid lower half, counting the slab's far faces.", "RPBE found moments of up to 0.4 μB in the rigid lower half, counting the slab's far faces."], "structure": {"about": "The relaxed slab. Its first 24 atoms and its next 24 are perfect crystal, which the lower and the upper lead continue.", "cell_A": [[9.3677, 0.0, 0.0], [-4.6838, 8.1127, 0.0], [0.0, 0.0, 43.0]], "atoms_A": [["Ru", 0.0, 0.0, 8.631], ["Ru", 0.0, 2.704, 8.631], ["Ru", 0.0, 5.408, 8.631], ["Ru", 4.684, 0.0, 8.631], ["Ru", 4.684, 2.704, 8.631], ["Ru", 4.684, 5.408, 8.631], ["Ru", -2.342, 6.761, 8.631], ["Ru", 2.342, 1.352, 8.631], ["Ru", 2.342, 4.056, 8.631], ["Ru", 2.342, 6.761, 8.631], ["Ru", 7.026, 1.352, 8.631], ["Ru", -2.342, 4.056, 8.631], ["Ru", -3.903, 6.761, 6.5], ["Ru", 0.781, 1.352, 6.5], ["Ru", 0.781, 4.056, 6.5], ["Ru", 0.781, 6.761, 6.5], ["Ru", 5.464, 1.352, 6.5], ["Ru", 5.464, 4.056, 6.5], ["Ru", -1.561, 5.408, 6.5], ["Ru", 3.123, 0.0, 6.5], ["Ru", 3.123, 2.704, 6.5], ["Ru", 3.123, 5.408, 6.5], ["Ru", 7.806, 0.0, 6.5], ["Ru", -1.561, 2.704, 6.5], ["Ru", -0.537, 1.831, 33.516], ["Ru", -0.537, 4.535, 33.516], ["Ru", -0.537, 7.239, 33.516], ["Ru", 4.147, 1.831, 33.516], ["Ru", 4.147, 4.535, 33.516], ["Ru", 4.147, 7.239, 33.516], ["Ru", 1.805, 0.479, 33.516], ["Ru", 1.805, 3.183, 33.516], ["Ru", 1.805, 5.887, 33.516], ["Ru", 6.489, 0.479, 33.516], ["Ru", 6.489, 3.183, 33.516], ["Ru", -2.878, 5.887, 33.516], ["Ru", -1.317, 3.183, 35.647], ["Ru", -1.317, 5.887, 35.647], ["Ru", 3.367, 0.479, 35.647], ["Ru", 3.367, 3.183, 35.647], ["Ru", 3.367, 5.887, 35.647], ["Ru", 8.051, 0.479, 35.647], ["Ru", 1.025, 1.831, 35.647], ["Ru", 1.025, 4.535, 35.647], ["Ru", 1.025, 7.239, 35.647], ["Ru", 5.709, 1.831, 35.647], ["Ru", 5.709, 4.535, 35.647], ["Ru", -3.659, 7.239, 35.647], ["Ru", 5.395, 6.775, 15.264], ["Ru", 0.715, 1.308, 14.881], ["Ru", 0.818, 4.045, 15.069], ["Ru", 0.751, 6.766, 14.973], ["Ru", 5.482, 1.296, 15.078], ["Ru", 5.443, 4.04, 15.014], ["Ru", -1.592, 5.41, 15.207], ["Ru", 3.108, 0.019, 15.097], ["Ru", 3.14, 2.714, 15.022], ["Ru", 3.112, 5.48, 14.953], ["Ru", 7.832, 0.063, 14.934], ["Ru", 7.768, 2.722, 15.062], ["Ru", 4.699, 8.068, 12.854], ["Ru", -0.007, 2.737, 12.893], ["Ru", -0.023, 5.396, 12.895], ["Ru", 4.659, 0.008, 12.857], ["Ru", 4.694, 2.679, 12.889], ["Ru", 4.693, 5.413, 12.882], ["Ru", -2.352, 6.763, 12.938], ["Ru", 2.358, 1.354, 12.859], ["Ru", 2.339, 4.064, 12.888], ["Ru", 2.332, 6.769, 12.849], ["Ru", 7.013, 1.375, 12.869], ["Ru", -2.339, 4.091, 12.875], ["Ru", -3.9, 6.75, 10.753], ["Ru", 0.775, 1.353, 10.757], ["Ru", 0.781, 4.059, 10.745], ["Ru", 0.769, 6.757, 10.753], ["Ru", 5.458, 1.345, 10.739], ["Ru", 5.462, 4.056, 10.747], ["Ru", -1.568, 5.411, 10.754], ["Ru", -1.566, 8.103, 10.747], ["Ru", 3.122, 2.707, 10.748], ["Ru", 3.126, 5.409, 10.746], ["Ru", 7.806, 0.008, 10.749], ["Ru", -1.565, 2.713, 10.759], ["Ru", -1.302, 3.2, 27.246], ["Ru", -1.321, 5.915, 27.015], ["Ru", 3.461, 0.462, 27.041], ["Ru", 3.375, 3.179, 27.107], ["Ru", 3.388, 5.88, 27.223], ["Ru", 8.076, 0.491, 27.244], ["Ru", 0.967, 1.863, 27.149], ["Ru", 1.022, 4.564, 27.138], ["Ru", 1.144, 7.213, 27.015], ["Ru", 5.783, 1.834, 27.105], ["Ru", 5.759, 4.525, 27.022], ["Ru", -3.692, 7.205, 27.149], ["Ru", -0.518, 1.832, 29.317], ["Ru", -0.524, 4.564, 29.265], ["Ru", -0.516, 7.236, 29.235], ["Ru", 4.156, 1.819, 29.248], ["Ru", 4.183, 4.517, 29.24], ["Ru", 4.167, 7.244, 29.314], ["Ru", 1.832, 0.475, 29.246], ["Ru", 1.813, 3.197, 29.248], ["Ru", 1.801, 5.9, 29.259], ["Ru", 6.47, 0.472, 29.231], ["Ru", 6.48, 3.185, 29.266], ["Ru", -2.866, 5.876, 29.224], ["Ru", -1.318, 3.192, 31.396], ["Ru", -1.319, 5.9, 31.378], ["Ru", 3.377, 0.475, 31.381], ["Ru", 3.37, 3.176, 31.382], ["Ru", 3.367, 5.876, 31.388], ["Ru", 8.042, 0.478, 31.394], ["Ru", 1.04, 1.832, 31.395], ["Ru", 1.032, 4.536, 31.398], ["Ru", 1.021, 7.24, 31.395], ["Ru", 5.707, 1.832, 31.396], ["Ru", 5.717, 4.54, 31.391], ["Ru", -3.646, 7.234, 31.396], ["W", -1.05, 1.844, 24.908], ["W", 3.203, 3.351, 22.347], ["W", 6.036, 3.482, 23.756], ["W", 2.055, 1.628, 17.129], ["C", 2.736, 0.357, 18.698], ["W", -0.369, 7.031, 24.672], ["C", 1.607, 3.133, 20.886], ["C", 4.795, 7.515, 20.947], ["W", 1.668, 3.271, 24.972], ["C", -0.107, 5.356, 23.087], ["C", 0.415, 5.756, 19.526], ["W", 2.49, 5.233, 20.255], ["C", 4.995, 2.029, 19.286], ["C", 6.736, 1.913, 16.736], ["W", 0.519, 0.308, 22.795], ["W", 5.042, 1.543, 21.29], ["W", -1.53, 5.055, 19.731], ["W", -2.33, 6.949, 17.41], ["C", -0.061, 7.927, 16.538], ["W", 4.963, 4.2, 19.834], ["W", -0.585, 1.605, 17.256], ["W", 0.186, 1.465, 20.145], ["C", 8.195, 1.534, 22.772], ["W", 2.786, 7.834, 21.21], ["W", 0.154, 6.704, 21.431], ["W", 4.753, 2.404, 17.276], ["W", -0.799, 4.445, 24.922], ["W", -3.131, 6.055, 24.743], ["W", 4.499, 7.144, 18.803], ["W", 4.527, 5.774, 22.359], ["C", 4.878, 4.532, 16.951], ["W", -0.02, 7.761, 18.818], ["W", 7.348, 2.712, 21.227], ["W", 6.866, 1.147, 18.906], ["W", 4.16, 1.841, 24.835], ["W", 3.71, 7.255, 24.95], ["W", 0.662, 3.724, 19.0], ["C", 1.64, 7.108, 24.902], ["C", 6.242, 1.857, 25.104], ["W", 1.916, 5.712, 23.283], ["W", 2.703, 4.244, 17.318], ["C", 5.425, 3.842, 21.789], ["C", -3.29, 5.738, 18.862], ["W", 1.757, 0.531, 25.158], ["C", -4.025, 8.082, 16.924], ["W", 2.927, 2.17, 19.63], ["C", 1.899, 1.9, 23.38], ["W", 3.929, 4.639, 24.959], ["W", 3.215, 0.408, 22.659], ["W", 6.901, 4.08, 17.371], ["W", 0.119, 5.565, 17.212], ["W", 6.31, 0.574, 23.436], ["C", -1.324, 2.958, 19.213], ["W", 2.324, 7.017, 17.133], ["W", 0.289, 3.245, 22.481], ["C", 4.139, 5.817, 16.818], ["W", -2.006, 5.365, 22.344], ["C", 2.434, 7.173, 19.26], ["C", 0.728, 3.375, 16.973], ["W", -2.611, 7.478, 20.425]]}, "run_times": ["r²SCAN relaxation of a bulk crystal, in our DFT code (2 atoms): 7 s on 8 vCPUs (AMD EPYC).", "r²SCAN relaxation of the bulk crystals on their common plane lattice, in our DFT code (2 atoms): 12 s on 16 vCPUs (AMD EPYC).", "melting and quenching of the film with the learned potentials PET-MAD-XS and PET-MAD (180 atoms): 1,551 s on 16 vCPUs (AMD EPYC).", "r²SCAN relaxation of the stack, in our DFT code, 3 runs (180 atoms): 44 to 75 s each on one H200.", "r²SCAN single point, in our DFT code, 29 runs (48 to 180 atoms): 32 to 206 s each on one H200.", "search for the weakest rigid cut with the learned potentials PET-MAD-XS and PET-MAD, 3 runs (180 atoms): 185 to 239 s each on 16 vCPUs (AMD EPYC).", "r²SCAN relaxation of one of the parted halves, in our DFT code, 6 runs (48 to 132 atoms): 8 to 38 s each on one H200.", "PBEsol relaxation of a bulk crystal, in our DFT code (2 atoms): 10 s on 8 vCPUs (AMD EPYC).", "PBEsol single point, in our DFT code, 9 runs (48 to 180 atoms): 15 to 56 s each on one H200.", "RPBE relaxation of a bulk crystal, in our DFT code (2 atoms): 7 s on 8 vCPUs (AMD EPYC).", "RPBE single point, in our DFT code, 9 runs (48 to 180 atoms): 15 to 58 s each on one H200.", "r²SCAN transmission in our DFT code, 3 runs (312 atoms): 175 to 187 s each on one H200.", "PBEsol transmission in our DFT code (312 atoms): 160 s on one H200.", "LAK transmission in our DFT code (312 atoms): 237 s on one H200."]}